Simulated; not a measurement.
{"formula": "NiAu2(CN)8·8H2O", "space_group": "P-1", "property": "magnetic ground state among collinear orders", "method": {"name": "r²SCAN+rVV10", "program": "dft", "known_error": "On insulators without a U in our tests, it told rightly whether a magnet has a net moment or is an antiferromagnet in 124 of 135, missed measured ordered moments by 0.4 μB on average, and gave an order to 9 of 22 that really have none. Its competing phases and elements may have used any of our builds. Put on one zero, their energies agreed within 0.13 meV per atom in nine of ten, but about one magnetic run in fifty ended in another state."}, "notes": ["The moments are spins alone, and a site's is that within a sphere whose radius is about 0.4 of its atom's shortest bond.", "The values with spin–orbit coupling rest on a further run, with no atom moved and the spins started along c. All the others leave it out.", "Without a U, the gap in r²SCAN+rVV10 of a compound with moments on an open d shell can be several times too narrow."], "caution": "Some of these results are doubtful; see the notes after them.", "values": {"magnetic_order": "ferromagnetic", "kind_of_order_is_decided_in_this_method": false, "net_moment_μB_per_formula_unit": 2.0, "magnetisation_T": 0.046, "site_moments_μB": {"Ni": 1.69}, "with_spin_orbit": {"sizes_of_spin_moments_μB": {"Ni": 1.69}, "net_spin_moment_μB_per_formula_unit": 2.0}, "without_it_on_the_same_k_points": {"sizes_of_spin_moments_μB": {"Ni": 1.69}, "net_spin_moment_μB_per_formula_unit": 2.0}, "list_of_orders": [{"order": "spins opposed in none of the Ni–Ni pairs at 6.37 Å, all at 8.31 Å and all at 10.04 Å", "energy_meV_per_magnetic_atom": -0.5}, {"order": "spins opposed in none of the Ni–Ni pairs at 6.37 Å, none at 8.31 Å and all at 10.04 Å", "energy_meV_per_magnetic_atom": -0.5}, {"order": "spins opposed in all of the Ni–Ni pairs at 6.37 Å, all at 8.31 Å and none at 10.04 Å", "energy_meV_per_magnetic_atom": -0.5}, {"order": "spins opposed in all of the Ni–Ni pairs at 6.37 Å, none at 8.31 Å and none at 10.04 Å", "energy_meV_per_magnetic_atom": -0.5}, {"order": "parallel spins", "energy_meV_per_magnetic_atom": 0}]}, "structure": {"cell": {"a": 6.369, "b": 8.306, "c": 10.042, "alpha": 93.4, "beta": 105.9, "gamma": 99.17}, "sites": [["Ni", "1a", 0, 0, 0], ["Au", "1f", 0.5, 0, 0.5], ["Au", "1g", 0, 0.5, 0.5], ["C", "2i", -0.0103, 0.5755, 0.3144], ["C", "2i", 0.0995, 0.7302, 0.5902], ["C", "2i", 0.3162, 0.0037, 0.3047], ["C", "2i", 0.4516, 0.224, 0.5504], ["O", "2i", 0.0144, 0.2491, 0.0331], ["O", "2i", 0.2611, 0.0282, 0.9162], ["O", "2i", 0.3971, 0.445, 0.1645], ["O", "2i", 0.4156, 0.703, 1.0024], ["N", "2i", 0.0216, 0.3827, 0.7944], ["N", "2i", 0.1555, 0.8637, 0.6429], ["N", "2i", 0.2115, 0.0056, 0.1915], ["N", "2i", 0.4265, 0.3544, 0.5809], ["H", "2i", 0.0173, 0.2975, 0.9458], ["H", "2i", 0.1475, 0.3135, 0.1025], ["H", "2i", 0.2271, 0.9957, 0.8168], ["H", "2i", 0.2681, 0.7323, 0.9741], ["H", "2i", 0.3803, 0.126, 0.9416], ["H", "2i", 0.4042, 0.6173, 0.0649], ["H", "2i", 0.4716, 0.4919, 0.2602], ["H", "2i", 0.4982, 0.3896, 0.1272]], "relaxed_in": "r²SCAN+rVV10", "starting_structure": "a calculated one from the Materials Cloud three-dimensional crystals database, as copied in the data set Massive Atomic Diversity"}, "ground_state": {"method": "r²SCAN+rVV10", "program": "dft", "energy_above_hull_meV_per_atom": 294}, "notes_on_the_results": {"notes": ["By their coarse meshes of k-points, the list's energies can be several meV off.", "The lowest orders that were compared lie within 1 meV per magnetic atom of each other, so in this method the crystal would order only below about 10 K, if at all, unless other pairs of spins couple more strongly.", "The magnetic order is undecided, since the lowest states are too close to rank with confidence. One of them has opposed spins and no net moment, and the values are for another.", "No state is clearly lower than this one, of those found from nine collinear starts. The list's distances and energies, per Ni, are from rougher runs with fewer k-points, on the structure relaxed from parallel spins. With the full k-points, and relaxed only where that promised a gain, the best other state lies 0.5 meV per Ni lower. That is so slight that parallel spins are shown by convention. The gap depends on the order: in r²SCAN+rVV10 and on the same k-points, another state, with opposed spins and no net moment, has a gap that is 0.05 eV wider. The list leaves out further states, from 0.0 up.", "Removing the spin costs 2.0 eV with no atom moved, so that wasn't relaxed."]}}